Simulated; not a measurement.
{"formula": "Bi2Ti2O7", "space_group": "C2/m", "property": "point defect", "of": {"defect": "O vacancy", "site": ["O", "8j", 0.2254, 0.3279, 0.7408]}, "method": {"name": "DD-RSH-CAM supercell at one k-point, with the atoms held where r²SCAN left them after a search in PBEsol, and corrected for its size", "program": "Our DFT code for the hybrid's energies, with VASP 6.6.1 for the search and the defect's orbitals, our DFT code for the band gap and the permittivities, and pydefect 0.10.1 for the correction", "known_error": "Seven anion vacancies' levels were 0.2 eV from measured ones on average. Those checks against measurement, and any on this hybrid's levels in the notes, took its energies from VASP, and weren't repeated with our DFT code's, which are used here."}, "notes": ["Only the nearest neighbours are listed, so longer bonds may be left out.", "The remaining notes are on the crystal's structure and ground state.", "With spin–orbit coupling a gap in r²SCAN is usually too narrow, so it needn't be nearer the real one than the gap without."], "caution": "Some of these results are doubtful; see the notes after them.", "structure": {"cell": {"a": 7.598, "b": 8.203, "c": 5.18, "beta": 96.2}, "sites": [["Bi", "4g", 0, 0.2845, 0], ["Ti", "4i", 0.2391, 0, 0.4594], ["O", "2c", 0, 0, 0.5], ["O", "4i", 0.3922, 0, 0.7719], ["O", "8j", 0.2254, 0.3279, 0.7408]], "relaxed_in": "r²SCAN", "starting_structure": "a calculated one from the Alexandria database"}, "values": {"host_band_gap_eV": 4.49, "stable_charges": [2, 0, -1, -2], "further_charges_may_be_stable": true, "transition_levels": [{"charges": "+2/0", "above_valence_band_eV": 3.67, "below_conduction_band_eV": 0.82}, {"charges": "0/-1", "above_valence_band_eV": 3.8, "below_conduction_band_eV": 0.69}, {"charges": "-1/-2", "above_valence_band_eV": 4.37, "below_conduction_band_eV": 0.12}]}, "ground_state": {"method": "r²SCAN", "program": "our DFT code", "energy_above_hull_meV_per_atom": 47, "magnetic_order": "none"}, "notes_on_the_results": {"notes": ["Charges from +2 to −2 were calculated, in a supercell of 66 atoms whose images lie 9.7 Å apart. There, at one mean-value k-point, away from Γ, VASP relaxed eleven defect structures with PBEsol, and then, with r²SCAN, the best at each charge that the defect held. A relaxation stops, often at its first step in the second functional, once it is predicted to gain under 4 meV more in the first or 8 meV in the second, and that gain is counted. One that runs out of steps may have up to 50 meV left. The size correction (after Kumagai and Oba) uses a static permittivity of 14 to 42 by axis. Of the two sites on which it settled, it is on the one that is lowest at a charge of +2, by 1.35 eV in PBEsol. Its other charges were started only there, and on another site its levels may differ.", "VASP then ran DD-RSH-CAM on six of the defect's structures and on the perfect cell, with the atoms held. Those are the states that were stable in r²SCAN or might become so, and the hybrid hasn't tested any other charge. The valence-band top is the perfect cell's highest level, moved by r²SCAN's step from its k-point to the true top, and the gap of 4.5 eV is DD-RSH-CAM's by our DFT code. These values leave out spin–orbit coupling, which narrows the ground state's gap by 0.32 eV. DD-RSH-CAM's share of exact exchange falls from 100% at short range to 20% at long range, which is the inverse of the crystal's electronic permittivity, and is half way between at 0.4 Å. Where a band edge is made of d levels whose shell isn't full, DD-RSH-CAM's gap can be far too wide: by 1 to 3 eV in the monoxides from MnO to NiO (Liu et al., 2020, J. Phys.: Condens. Matter 32, 015502). In our tests it is 0.7 eV too wide in TiO₂, whose shell is empty, and in LiCoO₂, whose cobalt has no moment, it is 6.5 eV where HSE06 gives 4.2. Our DFT code then ran each of VASP's DD-RSH-CAM supercells again, with its own PAW files, starting from VASP's spins, and sought no other spin. The hybrid's energies and forces, the potentials for its size corrections and the perfect cell's levels are all our DFT code's. VASP's runs give only the shapes and heights of the defect's orbitals, which decide whether a state counts, and the atoms' shares of the spin.", "As the Fermi level rises through the gap, the defect's charge goes from +2 to 0, then −1, then −2. (+2/0) lies 3.67 eV above the valence-band top and 0.82 eV below the conduction-band bottom. It takes more than one electron at once, but there the charge +1 lies 0.07 eV higher, so near that a negative U isn't shown. (0/−1) lies 3.80 eV above the valence-band top and 0.69 eV below the conduction-band bottom. (−1/−2) lies 4.37 eV above the valence-band top and 0.12 eV below the conduction-band bottom.", "Counting from the valence-band top, the study from r²SCAN's energies, in HSE06's gap of 3.9 eV, has (+2/0) at 2.89 eV; (0/−1) at 3.27 eV; (−1/−2) at 3.54 eV. That puts (+2/0) 0.97 eV, (0/−1) 0.59 eV and (−1/−2) 0.32 eV below HSE06's conduction-band bottom.", "At a charge of +2, one Ti atom nearby moves 1.0 Å away from the site, and then has 4 O at 1.76 to 1.87 Å. At a charge of 0, its nearest Ti (at first 1.79 Å away) moves about 0.2 Å inwards. At a charge of −1, with one unpaired electron and 74% of the atoms' spin on one Ti, its nearest Ti (at first 1.79 Å away) moves about 0.3 Å inwards. At a charge of −2, its nearest Ti (at first 1.79 Å away) moves about 0.35 Å inwards.", "At a charge of −1, DD-RSH-CAM leaves a force of 1.5 eV/Å, net of any in the perfect cell, on an atom, so that state might gain up to some tenths of an eV by relaxing.", "It didn't settle on every site, so a lower one may have been missed. That near the conduction-band bottom, and at so high a charge, (−1/−2) may not lie in the gap at all, given the error of the correction for the cell's size.", "In the study in r²SCAN, the last electron at a charge of −2 is bound hardly more deeply, if at all, than one that traps itself in the perfect crystal, which gains 0.31 eV with its self-interaction avoided. So it may belong or pass to the host, and that charge may not be stable.", "The remaining notes are on the crystal's structure and ground state.", "Another structure of this formula, one from the Materials Project in space group Pna2_1, lies 29 meV per atom below the crystal.", "Without spin–orbit coupling, a wide gap in r²SCAN of an oxide of Bi is typically within about 10% of the measured edge of absorption."]}, "run_times": {"this_property": ["Our DFT code, r²SCAN DFPT permittivity and Born charges with their ground state (11 atoms, 54 k-points, further k-points of its own for the field's response): 11 s on 16 vCPUs (AMD EPYC).", "Our DFT code, RPA@r²SCAN dielectric matrix at one q-point with its ground state (11 atoms, 3 k-points, 669 empty bands, 150 eV screening cutoff): 9 s on 16 vCPUs (AMD EPYC).", "Our DFT code, DD-RSH-CAM single point (11 atoms, 36 k-points): 39 s on 16 vCPUs (AMD EPYC).", "Our DFT code, DD-RSH-CAM's screened stand-in single point with band energies (11 atoms, 36 k-points, bands at 4 k-points): 67 s on 16 vCPUs (AMD EPYC).", "Our DFT code, r²SCAN single point (11 atoms, 54 k-points): 7 s on 4 vCPUs (AMD EPYC).", "Our DFT code, HSE06 single point with band energies (11 atoms, 36 k-points, bands at 4 k-points): 45 s on 16 vCPUs (AMD EPYC).", "Our DFT code, r²SCAN single point with band energies (11 atoms, 128 k-points, bands at 4 k-points): 8 s on 4 vCPUs (AMD EPYC).", "Our DFT code, r²SCAN DFPT Γ-point phonons, permittivity and Born charges with their ground state (11 atoms, 54 k-points, further k-points of its own for the field's response): 20 s on 16 vCPUs (AMD EPYC).", "pydefect, finite-size charge corrections, 31 runs: 2 to 5 s each on 4 vCPUs, summing to 81 s.", "Our DFT code, DD-RSH-CAM single point of a supercell, 7 runs (1 k-point): from 2.2 min (65 atoms) to 26 min (65 atoms, spin-polarised) on 4 vCPUs, summing to 81 min.", "Its runs, timed or not, include those on the perfect crystal, and the semilocal search for the defect's structures."]}}